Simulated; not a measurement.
{"formula": "BaCuO2", "space_group": "Cmcm", "property": "Raman spectrum", "method": {"name": "harmonic modes at Γ, from force constants by displacements in r²SCAN", "program": "The DFT code, with our own scripts for the modes and their symmetries", "known_error": "In our tests on 11 magnets with a gap, ten of them with a U, half of 62 measured Raman lines were met within 1.2%, and nine in ten within 3.8%."}, "notes": ["Only a few kinds of bond are examined in naming a mode's motion, so it may also stretch others.", "The magnetic order has less symmetry than the atoms, and the modes are averaged over its domains, so any splitting that it causes is left out.", "Scattering by magnons is left out.", "The remaining notes are on the crystal's structure and ground state.", "r²SCAN can choose the wrong magnetic order, or give one to a crystal that really has none."], "caution": "The crystal's structure or ground state is in some doubt; see the notes after the results.", "structure": {"cell": {"a": 3.963, "b": 16.542, "c": 4.019}, "sites": [["Ba", "4c", 0, 0.1644, 0.25], ["Cu", "4c", 0, 0.4391, 0.25], ["O", "4c", 0, 0.3249, 0.25], ["O", "4c", 0, 0.5525, 0.25]], "relaxed_in": "r²SCAN", "starting_structure": "a calculated one from the Materials Project"}, "values": {"lines_allowed_by_symmetry": 12, "strongest_line_cm-1": null, "strongest_line_percent_of_area": null, "strongest_line_efficiency_1e-9_per_cm_per_sr": null, "total_efficiency_1e-9_per_cm_per_sr": null, "lines": [{"frequency_cm-1": 68, "symmetry": "B1g", "kinetic_energy_and_motion": "Ba 64%, Cu 20%, O 16%"}, {"frequency_cm-1": 82, "symmetry": "B3g", "kinetic_energy_and_motion": "Ba 95%"}, {"frequency_cm-1": 128, "symmetry": "B1g", "kinetic_energy_and_motion": "Cu 42%, Ba 33%, O 25%"}, {"frequency_cm-1": 136, "symmetry": "Ag", "kinetic_energy_and_motion": "Ba 99%"}, {"frequency_cm-1": 193, "symmetry": "B3g", "kinetic_energy_and_motion": "Cu 64%, O 31%"}, {"frequency_cm-1": 210, "symmetry": "B1g", "kinetic_energy_and_motion": "O 64%, Cu 36%"}, {"frequency_cm-1": 239, "symmetry": "B1g", "kinetic_energy_and_motion": "O 94%"}, {"frequency_cm-1": 242, "symmetry": "Ag", "kinetic_energy_and_motion": "Cu 77%, O 23%"}, {"frequency_cm-1": 282, "symmetry": "B3g", "kinetic_energy_and_motion": "O 71%, Cu 29%"}, {"frequency_cm-1": 487, "symmetry": "B3g", "kinetic_energy_and_motion": "O 96%; stretches Cu–O"}, {"frequency_cm-1": 526, "symmetry": "Ag", "kinetic_energy_and_motion": "O 97%; stretches Cu–O"}, {"frequency_cm-1": 558, "symmetry": "Ag", "kinetic_energy_and_motion": "O 80%, Cu 20%; stretches Cu–O"}], "optical_modes_by_where_symmetry_allows_them": {"Raman": "4Ag + 4B1g + 4B3g", "infrared": "3B1u + 3B2u + 3B3u"}}, "ground_state": {"method": "r²SCAN", "program": "dft", "energy_above_hull_meV_per_atom": 0, "magnetic_order": "antiferromagnetic"}, "notes_on_the_results": {"notes": ["The lines' areas aren't calculated. The DFT code gives a magnet's only in a GGA, and in PBEsol without a U this one has no gap, or almost none.", "A separate calculation of its harmonic spectrum, by frozen waves, found no imaginary mode at its own wavevectors.", "The remaining notes are on the crystal's structure and ground state.", "Without a U, the gap in r²SCAN of a compound with moments on an open d shell can be several times too narrow."]}, "run_times": {"this_property": ["r²SCAN finite-difference Γ-point phonons with their ground state (16 atoms, 80 k-points, spin-polarised): 3.0 min on 16 vCPUs (AMD EPYC).", "PBEsol single point (16 atoms, 40 k-points, spin-polarised): 17 s on 4 vCPUs (AMD EPYC).", "Together these used 50 vCPU-minutes."]}}